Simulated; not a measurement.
{"formula": "K2Hf(AsO4)2", "space_group": "P-3", "property": "spin–orbit splittings at the band edges", "method": {"name": "r²SCAN with spin–orbit coupling", "program": "dft", "known_error": "In our tests on 11 semiconductors with no atom heavier than tellurium, r²SCAN's split-off energies were typically 5% under the measured ones (in Carrier and Wei, arXiv:cond-mat/0403409), while its gaps are usually too narrow, and its spin splittings have had only one test against measurement (Sakano et al., arXiv:1205.3005)."}, "notes": ["The bands, and so the gap, were made self-consistent with spin–orbit coupling, with no atom moved.", "The crystal has an inversion, which with time reversal keeps every level twofold, so no band's spins are split.", "Coordinates of k are in the reciprocal axes of the conventional cell.", "The remaining notes are on the crystal's structure and ground state.", "The gap in r²SCAN is typically 20 to 30% too narrow, by our tests."], "structure": {"cell": {"a": 5.257, "c": 9.311}, "sites": [["K", "2d", "1/3", "2/3", 0.3524], ["Hf", "1a", 0, 0, 0], ["As", "2d", "1/3", "2/3", 0.8096], ["O", "2d", "1/3", "2/3", 0.6314], ["O", "6g", 0.0535, 0.343, 0.8696]], "relaxed_in": "r²SCAN", "starting_structure": "a calculated one, made by putting other elements into a structure from the Materials Project or the Crystallography Open Database and relaxing it with the learned potential PET-OMat"}, "values": {"r²SCAN_gap_without_the_coupling_eV": 4.99, "r²SCAN_gap_with_the_coupling_eV": 4.99, "valence_top_at": "near k = (0.35, 0.31, 0.14)", "conduction_bottom_at": "Γ", "valence_spin_splitting_meV": 0, "valence_spin_splitting_coefficient_α_eV_Å": 0, "conduction_spin_splitting_meV": 0, "conduction_spin_splitting_coefficient_α_eV_Å": 0}, "ground_state": {"method": "r²SCAN", "program": "dft", "energy_above_hull_meV_per_atom": 0, "magnetic_order": "none"}, "notes_on_the_results": {"notes": ["Without the coupling, neither edge is a threefold level that lies clear of the other bands, so no split-off energy is given."]}, "run_times": {"this_property": ["r²SCAN+SOC single point with band energies (13 atoms, 48 k-points, with a search for the band edges over many further k-points): 20 s on 16 vCPUs (Intel Xeon)."]}}